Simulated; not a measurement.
{"film": "borosilicate glass with four B to 15 Si", "guest": "Sr", "method": "Plane-wave PAW DFT in our DFT code, at Γ, in fixed periodic cells with one added atom of the guest. Many starts were proposed by a learned potential, and r²SCAN found every structure here, with a cutoff of 330 eV, coarse grids and a held total spin. Energies are single points at those structures, with a free spin and the program's search for lower electronic states, in r²SCAN, r²SCAN+rVV10 and PBEsol at 570 eV, and in HSE06 and DD-PBE0 at 510 eV. (The cutoffs are smooth, and the program's warnings quote their upper ends, 10% higher.) Another method may prefer another site, spin or path than r²SCAN's. DD-PBE0 is PBE0 with 1/ε∞ of exact exchange, here 0.47. A full shell with a wide gap was tested for a magnetic state only in r²SCAN. There is no spin–orbit coupling, and no thermal or zero-point term. A cell's highest filled and lowest empty Kohn–Sham levels are given where they lie at the guest, shifted for its images, which can put them outside the gap.", "cells": "The film is modelled by 5 periodic cells, with no surface, which were chosen from 12 for a low energy and a wide gap. Each was built from chosen groups, with no dangling bond, by Wooten, Winer and Weaire's bond switching on our own rough springs, at a chosen 2.12 g/cm³, so its chemistry is assumed, and a deposited film has more defects. The learned potential PET-MAD-S 1.6 then relaxed each, with or without a brief anneal, and kept whichever of 40 or more local disturbances lowered it, and r²SCAN+rVV10 relaxed it to zero stress. This record uses 2 of them.", "check_against_measurements": "We found no measured energy of solution or charge level to check these against. Ten ions' bonds in silica, two silicate glasses and As₂Se₃ were a mean of 3.7% from those in X-ray absorption, and mostly too long, which missed our mark of 3%. The measured ions have compensating charges nearby, which these lack, and six are in a glass of another composition.", "known_errors": "Cells scatter by a median 0.14 eV, and in 10 trials another seed's first search moved the stablest energy by a mean of 0.15 eV (each about 6% of a typical one), and at worst by 0.65 eV. In cells four times as large, 9 energies at charge +1 moved by a mean of 0.02 eV (about 1%), 16 at +2 by 0.10 eV (2%), and 10 at higher charges by 0.25 eV (5%), and at worst by 0.53 eV. About a tenth of charged sites have a potential that is centred away from the guest, and can be further off. VASP's r²SCAN, at the same structures, differed from 21 energies of solution by a mean of 0.04 eV (1.5%). A search twice as hard found a site over 0.1 eV lower for 16 of 81 charges, and ended that much higher for 3. Real films have rarer and deeper sites, and other defects, than a few small cells do, and their density may differ.", "film_alone": {"atoms_in_a_cell": {"Si": 30, "B": 8, "O": 72}, "density_g_per_cm3": 2.11, "r²SCAN_permittivity_at_Γ_as_a_median_of_three_cells": {"static": 3.62, "optical": 2.11}, "gap_at_Γ_eV": {"r²SCAN": 6.36, "r²SCAN+rVV10": 6.22, "PBEsol": 5.68, "HSE06": 7.48, "DD-PBE0": 10.54}}, "definitions": "An energy of solution is that of moving one atom from its own crystal (fcc Sr, relaxed in each semilocal method on a dense mesh), or from the vacuum, to the lowest site found in a cell. Any electrons go to or from the middle of that method's gap. A real contact sets another Fermi level, and each eV higher adds the charge × 1 eV, so a negative energy needn't mean that the metal dissolves. A charge is the whole cell's, and needn't be the guest's oxidation state. Its images are corrected by Kumagai and Oba's scheme. Charges from 0 to +2 were tried. A learned potential relaxed over 100 starts in a cell, in its voids and its bonds, and at each charge r²SCAN relaxed the lowest few and some others. The guest replaces no atom, so a slow reaction with the film could end lower. A charge has values only if r²SCAN leaves no loose electron, hole or spin in the film in at least half of the cells, though the film's own bonds may take up or give a pair of electrons. A level under 0 or over the gap lies in a band. Two of the film's atoms count as bonded up to 0.33 Å over their covalent radii's sum, unless both are Si, Ge, B or P and they share two or more N, O or C neighbours. A bond is listed as broken or made only if their distance also changes by over 0.5 Å, and a metal's contacts with metals, Si or Ge aren't listed.", "stablest_charge_at_mid-gap": {"r²SCAN": "+2", "r²SCAN+rVV10": "+2", "PBEsol": "+2", "HSE06": "+2", "DD-PBE0": "+2"}, "its_mean_energy_of_solution_eV": {"from_its_crystal": {"r²SCAN": -2.24, "r²SCAN+rVV10": -2.52, "PBEsol": -1.99}, "from_the_free_atom": {"r²SCAN": -4.07, "r²SCAN+rVV10": -4.49, "PBEsol": -3.8, "HSE06": -4.17, "DD-PBE0": -5.02}}, "mean_charge_levels_over_the_valence_edge_eV": {"r²SCAN": {"+2/0": 3.9}, "r²SCAN+rVV10": {"+2/0": 3.87}, "PBEsol": {"+2/0": 3.35}, "HSE06": {"+2/0": 4.79}, "DD-PBE0": {"+2/0": 6.8}}, "methods_agree_on": {"the_stablest_charge": true, "the_sign_from_its_crystal": true, "the_sign_from_the_free_atom": true}, "by_charge": {"0": {"mean_from_its_crystal_eV": {"r²SCAN+rVV10": -1.0, "PBEsol": -0.97}, "mean_from_the_free_atom_eV": {"r²SCAN": -2.64, "r²SCAN+rVV10": -2.97, "PBEsol": -2.78, "HSE06": -2.08, "DD-PBE0": -1.95}, "r²SCAN_lowest_sites": {"cell 1": {"from_its_crystal_eV": -0.72, "film's_bonds_changed": {"broken": {"Si–O": 1}, "made": {"Si–B": 1}}, "neighbours_Å": "O 2.28, O 2.55, O 2.65, O 2.68, O 2.68, O 2.74, O 2.89", "guest's_Bader_charge_e": 1.68, "cell's_moment_μB": 0, "atoms_within_3.6_Å_of_the_guest_xyz": "O 1.12 -1.14 -1.63; O 1.81 0.92 1.54; O -1.76 1.26 -1.51; O 1.26 -2.27 0.68; O 0.67 2.59 0.16; O -2.16 1.36 1.00; O -1.16 -2.16 1.54; Si 1.81 -2.35 -0.92; Si -2.37 2.26 -0.35; Si 2.27 2.34 0.75; Si 0.23 -3.04 1.64; O 0.29 0.26 3.51; O 2.99 1.89 -0.63"}, "cell 2": {"film's_bonds_changed": {"broken": {"Si–O": 1}, "made": {"Si–B": 1, "B–O": 1}}, "neighbours_Å": "O 2.43, O 2.53, O 2.54, O 2.55, O 2.68, O 2.85, O 2.89, O 2.96, O 3.17", "guest's_Bader_charge_e": 1.68, "cell's_moment_μB": 0, "atoms_within_3.6_Å_of_the_guest_xyz": "O -1.21 -1.63 -1.34; O -2.15 0.36 1.27; O 1.01 -1.12 -2.05; O 0.56 -2.48 -0.14; O 1.38 1.42 -1.81; B 0.03 -2.23 -1.58; O -0.11 0.43 2.81; O -2.56 0.23 -1.32; O 1.74 2.34 0.52; O 2.88 -1.32 0.19; Si 1.95 0.04 -2.56; Si -3.14 0.86 0.02; B -2.44 -1.16 -1.94; Si -1.75 0.51 2.85; Si 2.07 -2.75 0.34; Si 1.88 2.77 -1.06"}}}, "+2": {"mean_from_its_crystal_eV": {"r²SCAN": -2.24, "r²SCAN+rVV10": -2.52, "PBEsol": -1.99}, "mean_from_the_free_atom_eV": {"r²SCAN": -4.07, "r²SCAN+rVV10": -4.49, "PBEsol": -3.8, "HSE06": -4.17, "DD-PBE0": -5.02}, "r²SCAN_lowest_sites": {"cell 1": {"from_its_crystal_eV": -1.92, "charge_correction_in_that_eV": 1.87, "film's_bonds_changed": "none", "neighbours_Å": "O 2.61, O 2.66, O 2.67, O 2.70, O 2.74, O 2.85", "guest's_Bader_charge_e": 1.76, "cell's_moment_μB": 0, "atoms_within_3.6_Å_of_the_guest_xyz": "O 0.95 -2.24 0.93; O -2.11 1.56 0.44; O -2.45 -0.86 0.64; O 0.09 2.06 -1.74; O -1.39 -1.97 -1.30; O 1.37 -0.06 -2.50; Si 1.52 1.57 -2.41; Si -2.32 -2.36 0.01; O 2.68 -0.94 1.75; B 2.29 -2.17 1.35; Si -3.37 0.49 0.45; O 2.62 1.85 -1.28; O -0.43 3.12 1.71"}, "cell 2": {"from_its_crystal_eV": -2.57, "charge_correction_in_that_eV": 1.88, "film's_bonds_changed": "none", "neighbours_Å": "O 2.63, O 2.66, O 2.68, O 2.70, O 2.86, O 2.86, O 2.91, O 3.08", "guest's_Bader_charge_e": 1.76, "cell's_moment_μB": 0, "atoms_within_3.6_Å_of_the_guest_xyz": "O -2.50 0.49 -0.68; O -2.07 0.52 1.59; O 0.06 -2.54 0.84; O 0.37 -0.77 2.56; O 1.77 1.93 1.15; O 1.33 2.11 -1.40; O 0.86 -1.18 -2.52; O -0.67 -2.59 -1.53; B -2.98 0.73 0.59; Si 0.69 -2.38 2.34; B 0.21 -2.41 -2.57; Si 1.99 2.93 -0.14"}}}}, "charges_with_no_value": {"+1": "In r²SCAN an electron lies in the film, away from the guest, in most or all of the cells."}, "run_times": ["the guest's starting places, by geometry alone, 2 runs: 10 to 12 s each on 4 vCPUs (AMD EPYC 9755).", "relaxations with a learned potential, and not DFT, 12 runs (111 atoms): 5 to 25 s each on one shared H100.", "relaxations at each charge, in r²SCAN at the searches' cutoff, in our DFT code, 2 runs (111 atoms): 59 to 77 s each on one H100.", "single points in r²SCAN, then r²SCAN+rVV10, then PBEsol, with the search for lower states, in our DFT code, 6 runs (110 to 111 atoms): 58 to 106 s each on 8 vCPUs (AMD EPYC, AMD EPYC 9755).", "single points in HSE06, then DD-PBE0, with the search for lower states, in our DFT code, 2 runs (110 atoms): 16 to 19 s each on one H200.", "single points in HSE06, then DD-PBE0, with the search for lower states, in our DFT code, 4 runs (111 atoms): 15 to 23 s each on one H100.", "relaxations of the film with the guest taken out, in r²SCAN at the searches' cutoff, in our DFT code, 2 runs (110 atoms): 290 to 347 s each on 4 vCPUs (AMD EPYC 9755).", "single points in r²SCAN, with the search for lower states, in our DFT code (110 atoms): 137 s on 8 vCPUs (AMD EPYC 9755).", "the free atom in r²SCAN, in our DFT code (1 atoms): 42 s on 8 vCPUs (AMD EPYC).", "the free atom in r²SCAN+rVV10, in our DFT code (1 atoms): 44 s on 8 vCPUs (AMD EPYC).", "the free atom in PBEsol, in our DFT code (1 atoms): 8 s on 8 vCPUs (AMD EPYC).", "the free atom in HSE06, in our DFT code (1 atoms): 36 s on 8 vCPUs (AMD EPYC).", "the free atom in DD-PBE0, in our DFT code (1 atoms): 90 s on 8 vCPUs (AMD EPYC).", "the guest's own crystal, relaxed in r²SCAN, in our DFT code (1 atoms): 41 s on 8 vCPUs (AMD EPYC).", "the guest's own crystal, relaxed in r²SCAN+rVV10, in our DFT code (1 atoms): 44 s on 8 vCPUs (AMD EPYC).", "the guest's own crystal, relaxed in PBEsol, in our DFT code (1 atoms): 12 s on 8 vCPUs (AMD EPYC)."]}